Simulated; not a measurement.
{"formula": "Sr3RhGe3", "space_group": "Cmcm", "property": "orbital make-up of the electronic states", "method": {"name": "r²SCAN, with Löwdin's projections of the states", "program": "our DFT code", "known_error": "In our tests on 61 crystals, our DFT code and VASP agreed within 0.05 eV on a centre and 1 point on a share nine times in ten, but another choice of orbitals often changes a share by 10 to 60% of itself, and typically moves a centre by 0.1 eV, or by 0.3 for an early metal's d and 0.7 for a metal's p."}, "notes": ["Our DFT code projects the states on free atoms' orbitals, made orthogonal by Löwdin's method, and our own script averages over energy, so counts and shares are approximate.", "A shell's centre is the mean energy of the middle 80% of its filled states, over all its element's atoms, and its marks are the means around their 10% and 90% points. Its count includes its share of the bonds, so a formally empty shell has one too.", "Energies are from the Fermi level, and states are counted down to −12 eV, or −17 for Ge 4s and Ge 4p. A shell may have gaps between its marks, so its centre is a mean and needn't be a level. Weight in a distant band can pull a mark far out, and the centre too.", "Densities of states are of both spins, and are converged to about 5%, except beside narrow peaks and in dips. Those at the Fermi level are averaged over about 0.1 eV, so beside a steep edge they take in its tail.", "The rest of the states lies in shells that aren't named, such as most elements' outer s, or in no orbital, as between the atoms. Most metals' empty p shells aren't projected on, so their neighbours' counts and shares take in part of that weight.", "The empty d shell of Sr is projected on for the shares, and not for the counts.", "The d shell of Sr is wide enough to take in part of the neighbours' states, so its weight at the Fermi level can be too high."], "structure": {"cell": {"a": 4.391, "b": 11.331, "c": 14.137}, "sites": [["Sr", "4c", 0, 0.0115, 0.25], ["Sr", "8f", 0, 0.2715, 0.602], ["Rh", "4a", 0, 0, 0], ["Ge", "4c", 0, 0.3087, 0.25], ["Ge", "8f", 0, 0.4402, 0.0854]], "relaxed_in": "r²SCAN", "starting_structure": "a calculated one from the Alexandria database"}, "values": {"filled_shells": {"Rh 4d": {"electrons_per_atom": 8.5, "centre_eV": -2.03, "lower_mark_eV": -3.4, "upper_mark_eV": -1.0}, "Ge 4s": {"electrons_per_atom": 1.6, "centre_eV": -8.17, "lower_mark_eV": -9.8, "upper_mark_eV": -4.6}, "Ge 4p": {"electrons_per_atom": 3.4, "centre_eV": -2.04, "lower_mark_eV": -4.9, "upper_mark_eV": -0.4}}, "states_at_the_fermi_level_per_eV_per_atom": 0.54, "mean_states_per_eV_per_atom_in_ranges_from_the_fermi_level": {"−1.5 to 0 eV": 0.67, "−0.3 to 0 eV": 0.55, "0 to 0.3 eV": 0.47, "0 to 1.5 eV": 0.47}, "shares_at_the_fermi_level_percent": {"Ge 4p": 42, "Sr 4d": 26, "Rh 4d": 24, "Ge 4s": 2, "the rest": 6}, "states_at_the_fermi_level_per_eV_per_atom_of_its_element": {"Sr 4d": 0.33, "Rh 4d": 0.92, "Ge 4s": 0.022, "Ge 4p": 0.53}}, "ground_state": {"method": "r²SCAN", "program": "our DFT code", "energy_above_hull_meV_per_atom": 120, "magnetic_order": "none"}, "notes_on_the_results": {"notes": ["Within 1.5 eV of the Fermi level the density of states, per eV and atom and averaged over about 0.1 eV, is highest (1.10) at the lower end of that range. Within 1.5 eV of the Fermi level it is lowest (0.27) at +0.45 eV."]}, "run_times": {"this_property": ["Our DFT code, r²SCAN single point with density of states, 2 runs (14 atoms, 243 k-points, 1,280-point k-mesh for the density of states): 51 s to 2.1 min each on 16 vCPUs.", "Of these, the runs added for the analysis of the shells (methods run: r²SCAN) used 33 vCPU-minutes.", "Of these, the runs added for the analysis of the Fermi level (methods run: r²SCAN) used 14 vCPU-minutes.", "A calculation may also rest on runs that weren't added for it."]}}